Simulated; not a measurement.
{"fragment": "C", "formula": "C", "covered_by": "N*, 4 in the cell, or 3.9 a nm²", "face": "Ru(0001)", "about": "Part of a network of reactions for the thermal atomic layer deposition of Ru on itself. The slab was cut from the crystal at rev-vdW-DF2's lattice (a = 2.711, c = 4.276 Å), and is 6.4 Å thick, with its lowest 50% of atoms held. In rev-vdW-DF2's tests of this slab with Cl, CO and an adatom, a finer k-mesh than the energies' moved an energy of adsorption by up to 0.01 eV (0.5%), a wider cell (where the site was the same) by 0.01 eV (0.6%), and more held layers by 0.07 eV (3.3%), where the percentages are of those energies' mean size.", "method": "Plane-wave PAW DFT in our DFT code. rev-vdW-DF2 made the structures and vibrations, from starts that learned potentials proposed, and r²SCAN+rVV10, optB88-vdW and RPBE are single points on those structures. optB88-vdW is close kin to rev-vdW-DF2, so their agreement shows little. RPBE has no dispersion, so it binds large fragments too weakly, to the slab and to each other. A star marks what is adsorbed. Energies are electronic, with no zero-point energy unless they say so. PET-MAD ran with D3 dispersion. The slab is Ru64, with its lowest 32 atoms held, in a cell of 1.02 nm² by 20 Å, with a dipole correction. Its k-mesh is 2×2 shifted for structures and 3×3 shifted for energies, which are extrapolated from a Gaussian smearing of 0.2 eV. Each energy had a search for lower electronic states. rev-vdW-DF2's also tested for a magnet, and the other methods have spin only where it found one. In a bond or a structure the slab's atoms are marked (s) and the layer's (l), and z is from the slab's highest atom under the layer alone. Atoms count as bonded within 1.22 times the sum of their covalent radii plus 0.1 Å, and hollows of different stacking aren't told apart. Wavenumbers are with the slab held still, so by the reduced mass the stretch of a bond to one of its atoms is too low, by up to about half where that atom is much the lighter. The layer is held still too, so the stretch of a heavy atom's bond to one of its light atoms can be several times too low. The layer's copies are spectators, and whatever the equation names is added to them. Every structure has that same count, which stay whole on the slab but are arranged anew, and its energy is taken against the layer alone, as its own search arranged it, which needn't be the lowest way. What is added can squeeze the spectators into the rest of a small cell, which can cost more than on a wide face at this coverage. Only a metal atom that is added, bare or in a complex, may bond to spectators, and not if one of its ligands is their like. Any other bond to one counts as another species, and so as another step. Whether such a layer would form, or last at a process's temperature, isn't tested here.", "the_layer_alone_in_rev-vdW-DF2": {"copies_by_their_bonds": {"N to 3 Ru": 4}}, "known_errors": ["Against 9 binding energies of H, O and small molecules on Ru, Rh and Ir, derived from measurements, the mean absolute error was 0.33 eV (29% of the mean size) in rev-vdW-DF2, 0.49 (43%) in r²SCAN+rVV10, 0.33 (29%) in optB88-vdW and 0.29 (25%) in RPBE. In rev-vdW-DF2, all of them were too strong. RPBE's error is mostly that of NH₃ and two alkanes, which it binds too weakly or not at all. In rev-vdW-DF2, 7 differences between them of over 0.2 eV (0.61 on average) were 25% off, and 100% had the right sign. So rev-vdW-DF2 missed our pass mark (0.2 eV and 25%, with differences under 50% off and 85% right in sign). Trends between faces are barely tested. No measured case had a halogen, a precursor or a large ligand, or was on Mo or a compound.", "That check is of clean faces. Among spectators only two values were checked, water's binding among O on Ru and CO's barrier to burning among O on Rh (with 0.44 of a layer, against the measured 0.5), and the mean absolute error was 0.18 eV (20% of the mean size) in rev-vdW-DF2, 0.33 (37%) in r²SCAN+rVV10, 0.18 (21%) in optB88-vdW and 0.27 (30%) in RPBE. These are too few for a pass.", "A lower arrangement may exist. A fragment that is no step's reactant has seldom had such a start.", "Of 161 random states and tops on covered faces, a search twice as long from another seed found one lower by over 0.1 eV for 29 (18%), by 1.12 eV at most, and only a higher one for 25. It found one for 1 of the 2 that had none.", "In 14 random cases with no spin in the narrower cells, VASP's r²SCAN+rVV10 gave the saddles' heights over their two ends within 0.008 eV of this program's on average (1.0% of their mean size), and 0.04 eV at worst."], "search": "The learned potential PET-MAD relaxed 56 starts, and then 32 changes to the lowest. Another learned potential relaxed the lowest again. DFT relaxed 4 of the proposed structures.", "reaction": "CH4(g) → C* + 2 H2(g)", "its_energy_eV": {"covered": {"rev-vdW-DF2": 1.98, "r²SCAN+rVV10": 2.1, "optB88-vdW": 2.04, "RPBE": 2.33, "range": "0.35 eV, 17% of their mean size (0.12 eV without RPBE)", "signs": "agree"}, "clean": {"rev-vdW-DF2": 1.1, "r²SCAN+rVV10": 1.13, "optB88-vdW": 1.15, "RPBE": 1.46}}, "rise_from_the_clean_face_eV": {"rev-vdW-DF2": 0.88, "r²SCAN+rVV10": 0.97, "optB88-vdW": 0.89, "RPBE": 0.87, "range": "0.10 eV, 11% of their mean size (0.09 eV without RPBE)", "signs": "agree"}, "in_rev-vdW-DF2": {"bonded": "C to 3 Ru", "bonded_on_the_clean_face": "C to 3 Ru", "bonds_to_the_slab_Å": {"C1–Ru(s)": [1.92, 1.92, 1.93]}, "bader_charge_e": -0.6, "work_function_eV": {"the_layer_alone": 5.59, "with_it": 5.75}, "wavenumbers_cm-1": "476 487 599", "to_the_nearest_spectators_Å": ["C1–N(l) 4.56", "C1–N(l) 4.64", "C1–N(l) 4.70"], "structure_Å": "C1 0.00 0.00 1.03; Ru(s) -1.42 -0.79 -0.01; Ru(s) 0.00 1.61 -0.01; Ru(s) 1.40 -0.78 -0.02; N(l) 3.97 -2.24 1.07; N(l) -0.06 4.64 1.10; N(l) -4.06 2.36 1.03"}, "run_times": ["a search for a fragment's layers with the learned potential PET-MAD (84 atoms): 798 s on 16 vCPUs (AMD EPYC).", "anneals by molecular dynamics, and relaxations with a learned potential, and not DFT (68 atoms): 113 s on one shared H100.", "relaxations with a learned potential, and not DFT, 2 runs (68 to 69 atoms): 1 s each on one shared H100.", "rev-vdW-DF2 relaxation of a slab in our DFT code, 9 runs (68 to 69 atoms): 31 to 265 s each on 16 vCPUs (AMD EPYC, Intel Xeon).", "rev-vdW-DF2 single point on a slab in our DFT code, with a search for lower electronic states, 4 runs (68 to 69 atoms): 42 to 420 s each on 16 vCPUs (AMD EPYC, Intel Xeon).", "a search for a fragment's poses with the learned potential PET-MAD (65 atoms): 33 s on 16 vCPUs (AMD EPYC).", "a search for a fragment's poses among spectators with the learned potential PET-MAD (69 atoms): 119 s on 16 vCPUs (Intel Xeon).", "r²SCAN+rVV10 single point on a slab in our DFT code, with a search for lower electronic states, 2 runs (68 to 69 atoms): 116 to 117 s each on 16 vCPUs (AMD EPYC).", "optB88-vdW single point on a slab in our DFT code, with a search for lower electronic states, 2 runs (68 to 69 atoms): 31 to 84 s each on 16 vCPUs (AMD EPYC, Intel Xeon).", "RPBE single point on a slab in our DFT code, with a search for lower electronic states, 2 runs (68 to 69 atoms): 28 to 36 s each on 16 vCPUs (AMD EPYC).", "rev-vdW-DF2 force constants of an adsorbate by finite differences in our DFT code (69 atoms): 281 s on 16 vCPUs (Intel Xeon)."]}